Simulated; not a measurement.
{"formula": "TaTcIrGa", "space_group": "F-43m", "property": "band gap", "method": {"name": "HSE06, without phonons or spin–orbit coupling, but for the values that name the coupling", "program": "dft", "known_error": "In our tests on nine compounds of Pd, Pt or Ir without moments, none an oxide, fluoride or chloride, HSE06 missed the measured gap by 0.3 eV on average, either way."}, "notes": ["In our tests on eight semiconductors of Ru or Ir, HSE06's gaps were 0.3 eV wider than measured on average, and r²SCAN's were the nearer in six.", "The change that spin–orbit coupling makes to the gap is from HSE06 made self-consistent with it."], "structure": {"cell": {"a": 6.206}, "sites": [["Ta", "4a", 0, 0, 0], ["Tc", "4c", 0.25, 0.25, 0.25], ["Ir", "4d", 0.75, 0.75, 0.75], ["Ga", "4b", 0.5, 0.5, 0.5]], "relaxed_in": "r²SCAN", "starting_structure": "a calculated one from the Open Quantum Materials Database"}, "values": {"band_gap_eV": 0.2, "gap_type": "indirect", "valence_top_at": "Γ", "conduction_bottom_at": "X", "least_direct_gap_eV": 0.94, "least_direct_gap_at": "Γ", "band_gap_with_spin_orbit_eV": 0.21, "least_direct_gap_with_spin_orbit_eV": 1.01}, "ground_state": {"method": "r²SCAN", "program": "dft", "energy_above_hull_meV_per_atom": 0, "band_gap_eV": 0.0, "band_gap_with_spin_orbit_eV": 0.0, "magnetic_order": "none"}, "run_times": {"this_property": ["HSE06 single point (4 atoms, 6×6×6 k-mesh): 5 s on 16 vCPUs (AMD EPYC).", "HSE06 single point with band energies (4 atoms, 6×6×6 k-mesh, bands at 2 k-points): 6 s on 16 vCPUs (AMD EPYC).", "HSE06+SOC single point (4 atoms, 6×6×6 k-mesh): 24 s on 16 vCPUs (AMD EPYC).", "Together these used 9.3 vCPU-minutes."]}}